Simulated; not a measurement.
{"formula": "CsGdMnSe3", "space_group": "Cmcm", "property": "a calculation that gave no result", "of": {"calculation": "magnetocrystalline anisotropy", "settings": {"functional": "r2SCAN", "self-consistent": true}}, "method": {"name": "magnetocrystalline anisotropy, for the crystal as relaxed in r²SCAN+rVV10", "program": "dft"}, "notes": ["The remaining notes are on the crystal's structure and ground state.", "Without a U, the gap in r²SCAN+rVV10 of a compound with moments on an open d shell can be several times too narrow.", "r²SCAN+rVV10 can choose the wrong magnetic order, or give one to a crystal that really has none."], "caution": "The crystal's structure or ground state is in some doubt; see the notes after the results.", "structure": {"cell": {"a": 4.205, "b": 15.741, "c": 11.109}, "sites": [["Cs", "4c", 0, 0.2605, 0.25], ["Gd", "4a", 0, 0, 0], ["Mn", "4c", 0, 0.5404, 0.25], ["Se", "4c", 0, 0.9473, 0.25], ["Se", "8f", 0, 0.3797, 0.5571]], "relaxed_in": "r²SCAN+rVV10", "starting_structure": "a measured one from the Crystallography Open Database"}, "ground_state": {"method": "r²SCAN+rVV10", "program": "dft", "energy_above_hull_meV_per_atom": 0, "magnetic_order": "antiferromagnetic"}, "notes_on_the_results": {"notes": ["The anisotropy is not settled, since the spins' response to spin–orbit coupling comes out unstable. An unstable response may be the method's fault, or the calculated collinear order may be no minimum.", "The remaining notes are on the crystal's structure and ground state.", "In its magnetic order, a distortion shifts atoms by up to 0.01 Å, which is averaged out in the structure that is given."]}, "run_times": {"this_calculation": ["r²SCAN single point with force-theorem magnetic anisotropy, stopped by an error, 3 runs (24 atoms, 12 k-points, spin-polarised): 3.5 to 5.4 min each on 16 vCPUs (AMD EPYC), summing to 13 min."]}}